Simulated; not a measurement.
{"formula": "LiAmF4", "space_group": "I4_1/a", "property": "magnetic ground state among collinear orders", "method": {"name": "r²SCAN", "program": "dft", "known_error": "On compounds of Ce, Yb and the actinides in our tests, it told rightly whether a magnet has a net moment or is an antiferromagnet in 29 of 41, and gave moments to 30 of 43 that have no magnetic order."}, "notes": ["The moments are spins alone, and a site's is that within a sphere whose radius is about 0.4 of its atom's shortest bond.", "The values with spin–orbit coupling rest on a further run, with no atom moved and the spins started along c. All the others leave it out.", "Nearly all the compounds of Am from which the hull is built are copies of like elements' compounds, so a missing competing phase is likelier than usual.", "A partly filled 5f shell has several states in r²SCAN, and a calculation can end in one that is up to 0.1 eV per atom above the lowest, with another gap and another ranking of the magnetic orders. In our tests against measurement, r²SCAN bound trivalent americium too weakly, by about 0.8 eV for each Am atom, and tetravalent by 0.4. So it can make americium divalent where it really isn't.", "The moments on americium are the spins alone, without the orbital moment. In trivalent americium, the usual kind, the orbital moment cancels the spin, so americium may really have no moment.", "r²SCAN puts the filled 5f levels of americium too high and the empty ones too low, so the real gap may be much wider than r²SCAN's, as it was by 1.5 to 2 eV in our tests of three dioxides.", "With spin–orbit coupling a gap in r²SCAN is usually too narrow, so it needn't be nearer the real one than the gap without."], "caution": "Some of these results are doubtful; see the notes after them.", "structure": {"origin_choice": 2, "cell": {"a": 5.267, "c": 11.291}, "sites": [["Li", "4a", 0, 0.25, 0.125], ["Am", "4b", 0, 0.25, 0.625], ["F", "16f", 0.1622, 0.0191, 0.7916]], "relaxed_in": "r²SCAN", "starting_structure": "a guess, made by putting other elements into another crystal's structure, with its cell estimated from like compounds, by learned potentials and a fit to DFT's volumes"}, "values": {"magnetic_order": "antiferromagnetic", "kind_of_order_is_decided_in_this_method": true, "net_moment_μB_per_formula_unit": 0.0, "site_moments_μB": {"Am": [5.47, -5.47]}, "with_spin_orbit": {"sizes_of_spin_moments_μB": {"Am": 5.3}}, "without_it_on_the_same_k_points": {"sizes_of_spin_moments_μB": {"Am": 5.47}}, "list_of_orders": [{"order": "the ground state's order (spins opposed in all of the Am–Am pairs at 3.86 Å and none at 5.27 Å)", "energy_meV_per_magnetic_atom": -5.1}, {"order": "spins opposed in 3/4 of the Am–Am pairs at 3.86 Å and half at 5.27 Å", "energy_meV_per_magnetic_atom": -3.8}, {"order": "spins opposed in half of the Am–Am pairs at 3.86 Å and all at 5.27 Å", "energy_meV_per_magnetic_atom": -2.5}, {"order": "spins opposed in half of the Am–Am pairs at 3.86 Å and none at 5.27 Å", "energy_meV_per_magnetic_atom": -2.5}, {"order": "parallel spins", "energy_meV_per_magnetic_atom": 0}]}, "ground_state": {"method": "r²SCAN", "program": "dft", "energy_above_hull_meV_per_atom": 19}, "notes_on_the_results": {"notes": ["By their coarse meshes of k-points, the list's energies can be several meV off.", "The crystal's relaxation began in space group C2/c with 12 atoms in the primitive cell, and ended within 0.03 Å of the higher symmetry of space group I4_1/a.", "Spins are opposed in all of the Am–Am pairs at 3.86 Å and in none at 5.27 Å. The spins form alternating (001) layers, 2.8 Å apart.", "This is the lowest state found from six collinear starts. The list's distances and energies, per Am, are from rougher runs with fewer k-points, on the structure relaxed from parallel spins. With the two compared states relaxed and with the full k-points, this state lies 5.2 meV per Am below parallel spins. The list leaves out further states, from −1.2 up."]}}